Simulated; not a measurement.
{"formula": "SrCuSeF", "space_group": "P4/nmm", "property": "point defect", "of": {"defect": "Tm on Sr's site"}, "method": {"name": "HSE06 supercell at one k-point, with the atoms held where r²SCAN left them after a search in PBEsol, and corrected for its size, with the 4f electrons of Tm held in the core, as many as Tm³⁺ has", "program": "VASP 6.6.1, with our DFT code for the band gap and the permittivities, and pydefect 0.10.1 for the correction", "known_error": "This sort of defect wasn't checked systematically, but donors' levels deeper than 0.1 eV were 0.3 eV from measured ones on average, and anion vacancies' 0.5 eV; any level at which the 4f shell of Tm gains or loses an electron is missing, and so is any charge that needs one."}, "notes": ["Charges from +1 to −1 were calculated, in a supercell of 64 atoms whose images lie 11.5 Å apart. There, at one mean-value k-point, away from Γ, VASP relaxed eight defect structures with PBEsol, and then, with r²SCAN, the best at each charge that the defect held. A relaxation stops, often at its first step in the second functional, once it is predicted to gain under 4 meV more in the first or 8 meV in the second, and that gain is counted. One that runs out of steps may have up to 50 meV left. The size correction (after Kumagai and Oba) uses a static permittivity of 11.5 to 12.7 by axis.", "Only the nearest neighbours are listed, so longer bonds may be left out.", "The remaining notes are on the crystal's structure and ground state.", "r²SCAN puts Cu's and Ag's filled d levels too high, so such a compound's gap is typically 0.6 to 1.1 eV too narrow, and can close."], "caution": "Some of these results are doubtful; see the notes after them.", "values": {"host_band_gap_eV": 2.49, "stable_charges": [1, 0], "further_charges_may_be_stable": true, "transition_levels": [{"charges": "+1/0", "above_valence_band_eV": 2.46, "below_conduction_band_eV": 0.03, "kind": "shallow donor"}]}, "structure": {"origin_choice": 2, "cell": {"a": 4.05, "c": 8.846}, "sites": [["Sr", "2c", 0.25, 0.25, 0.3392], ["Cu", "2a", 0.75, 0.25, 0], ["Se", "2c", 0.25, 0.25, 0.8318], ["F", "2b", 0.75, 0.25, 0.5]], "relaxed_in": "r²SCAN", "starting_structure": "a calculated one from the Materials Project"}, "ground_state": {"method": "r²SCAN", "program": "our DFT code", "energy_above_hull_meV_per_atom": 0, "magnetic_order": "none"}, "notes_on_the_results": {"notes": ["VASP then ran HSE06 on three of the defect's structures and on the perfect cell, with the atoms held. Those are the states that were stable in r²SCAN or might become so, and the hybrid hasn't tested any other charge. The valence-band top is the perfect cell's highest level, moved by r²SCAN's step from its k-point to the true top, and the gap of 2.5 eV is HSE06's by our DFT code.", "The study in r²SCAN has these doubts. At a charge of −1, but for the move of the conduction-band bottom to HSE06's, electrons are bound hardly more deeply than in the perfect crystal, if at all, and may lie on the host. So that charge isn't counted. Whether a charge more negative than +1 is stable isn't known, since that turns on an energy that this method can't give. The hybrid ran only on its structures, so a level beside a charge of −1 isn't settled here either.", "As the Fermi level rises through the gap, the defect's charge goes from +1 to 0. (+1/0) is shallow: no deeper state of its electron was found, and a hydrogen-like model with a calculated band mass of 0.29 free-electron masses binds it by roughly 0.026 eV. No negative state was found to be stable in the gap (though the crossing (+1/−1) lies only 0.14 eV inside the conduction band).", "Counting from the valence-band top, the study from r²SCAN's energies, in the same gap, has (+1/−1) at 2.40 eV. Not all of that study's levels are settled.", "At a charge of +1, it has 4 F at 2.20 Å and 4 Se at 3.18 Å, where Sr had 4 F at 2.47 Å and 4 Se at 3.24 Å.", "The 4f electrons of Tm are held in the core, so any band edge, level or trapping that they would bring is left out. At a charge of −1 the extra electrons spread widely from each of the search's usual starting structures that settled in PBEsol, whose conduction band lies too low. So two distorted starting structures were relaxed again at a k-point where that band lies 0.41 eV higher. The lowest structure that kept those electrons localised was relaxed in r²SCAN at the usual k-point, and kept them there too.", "A shallow level's depth isn't the hybrid's own, since the model takes its mass and permittivity from the study in r²SCAN. HSE06 often makes so wide a gap too narrow, by a few tenths of an eV or, in the widest, by over 2 eV, so levels may lie further from one edge or both than is given, and one just inside the true gap may be missed."]}, "run_times": {"this_property": ["Our DFT code, r²SCAN single point (8 atoms, 64 k-points): 6 s on 4 vCPUs (AMD EPYC).", "Our DFT code, HSE06 single point (8 atoms, 64 k-points): 15 s on 16 vCPUs (AMD EPYC).", "Our DFT code, r²SCAN single point with band energies (8 atoms, 128 k-points, bands at 4 k-points): 8 s on 4 vCPUs (AMD EPYC).", "Our DFT code, r²SCAN DFPT Γ-point phonons, permittivity and Born charges with their ground state (8 atoms, 100 k-points, further k-points of its own for the field's response): 36 s on 16 vCPUs (AMD EPYC).", "pydefect, finite-size charge corrections, 11 runs: 2 to 4 s each on 4 vCPUs, summing to 30 s.", "Its runs, timed or not, include those on the perfect crystal, and the semilocal search for the defect's structures."]}}